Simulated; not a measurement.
{"formula": "TiMoBi", "space_group": "Cmcm", "property": "one free layer's structure and bands, and the energy to peel it off the crystal", "method": {"name": "r²SCAN+rVV10", "program": "dft", "known_error": "In our tests its exfoliation energies lay within the wide scatter of measurements for three crystals and 35% under the one measurement for a fourth, and of gapless layers only graphene has been compared, whose work function it put 0.3 eV too low."}, "notes": ["The layer's values leave out spin–orbit coupling.", "The layer was relaxed with about 14 Å of vacuum between its images, keeping its symmetry, and wasn't tested for distortions or unstable vibrations. Its cell is converged to about 0.3% by its stress, with any steps made between relaxations in fixed cells.", "The space group and the ground state are the bulk crystal's, as are the sizes of the errors in the later notes, though their warnings about the method hold for the layer too."], "caution": "Some of these results are doubtful; see the notes after them.", "structure": {"free_layer": {"layer_group_in_its_standard_setting": "p4/nmm", "cell": {"a": 3.331, "b": 3.331, "gamma": 90.0}, "columns": ["element", "x", "y", "height_Å"], "atoms": [["Ti", 0.5, 0.5, -2.142], ["Ti", 0.0, 0.0, 2.142], ["Mo", 0.0, 0.0, -0.755], ["Mo", 0.5, 0.5, 0.755], ["Bi", 0.0, 0.0, -3.941], ["Bi", 0.5, 0.5, 3.941]], "relaxed_in": "r²SCAN+rVV10"}, "bulk_crystal": {"cell": {"a": 3.301, "b": 23.21, "c": 3.31}, "sites": [["Ti", "4c", 0, 0.1571, 0.25], ["Mo", "4c", 0, 0.2825, 0.25], ["Bi", "4c", 0, 0.4236, 0.25]], "relaxed_in": "r²SCAN+rVV10", "starting_structure": "a calculated one from the Alexandria database"}}, "values": {"exfoliation_energy_meV_per_Å2": 30.0, "exfoliation_energy_meV_per_atom": 55, "exfoliation_energy_from_a_better_stacking_meV_per_Å2": 34.5, "layer_band_gap_eV": 0.0, "layer_states_at_fermi_level_per_eV_per_atom": 0.87, "layer_work_function_eV": 4.01, "layer_magnetic_order": "none", "layer_thickness_between_outermost_nuclei_Å": 7.88, "layer_strain_when_freed_percent": {"least": 0.7, "greatest": 0.9}, "layer_spacing_in_the_crystal_Å": 11.6, "shortest_contact_between_layers_Å": 3.91}, "ground_state": {"method": "r²SCAN+rVV10", "program": "dft", "energy_above_hull_meV_per_atom": 80, "magnetic_order": "ferromagnetic"}, "notes_on_the_results": {"notes": ["By an estimate from runs of rigid layers, the crystal would gain 4.6 meV/Å² by sliding its layers to another stacking.", "The crystal's moments died in the free layer, and its values are without them. A run can lose moments even where they would lower its energy, so the layer may still be magnetic.", "The shortest contact between the crystal's layers is Bi–Bi, which may be partly a chemical bond, unlike those in the van der Waals crystals of our tests.", "The remaining notes are on the crystal's structure and ground state.", "The crystal's relaxation began in space group I4/mmm with 6 atoms in the primitive cell, and didn't keep that symmetry.", "DFT often gives a metal weak moments that the real one lacks, so this one's may not be real."]}, "run_times": {"this_property": ["r²SCAN+rVV10 single point, 19 runs (12 atoms, spin-polarised): from 19 s (153 k-points, cell with vacuum) to 2.7 min (918 k-points) on 16 vCPUs (AMD EPYC), summing to 34 min.", "r²SCAN+rVV10 single point (6 atoms, 289 k-points, cell with vacuum): 13 s on 4 vCPUs (AMD EPYC).", "r²SCAN+rVV10 relaxation in a fixed cell, 4 runs (12 atoms, 153 k-points, cell with vacuum): from 15 s (5 steps) to 21 s (4 steps) on 16 vCPUs (AMD EPYC), summing to 67 s.", "r²SCAN+rVV10 single point with band energies (6 atoms, 289 k-points, bands at 102 k-points, cell with vacuum): 9 s on 16 vCPUs (AMD EPYC).", "Together these used 9.3 vCPU-hours."]}}